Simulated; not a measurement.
{"formula": "C32H34N4O2", "space_group": "P-1", "property": "electric field gradients and quadrupole couplings", "method": {"name": "r²SCAN+rVV10", "program": "dft", "known_error": "In our tests on 74 crystals, none a known magnet or with a U, 83 quadrupole couplings lay typically 10% from the measured ones, but small ones can be far off, and in four salts with nearly degenerate d orbitals Fe's Mössbauer splittings were mostly 1.6 to 3 times too large."}, "notes": ["The gradients are for atoms at rest. Vzz is the tensor's principal value of largest size. A coupling is the size of eQVzz/h, for the isotope's tabulated quadrupole moment Q (Stone, IAEA, INDC(NDS)-0833, 2021). A site's number counts its element's sites in the structure's order.", "The gradients are those of the magnetic state, whose order, uneven filling of the orbitals or slight distortion can give a site a gradient or an asymmetry that the structure's symmetry forbids. Where it makes a site's atoms differ, the largest is given. An NQR line leaves out the hyperfine field of that order, which would split it.", "Our tests had no ²H, and no ¹⁴N in a molecule. Where water or a CH₃, NH₃ or NH₄ group turns, a measured coupling is an average, and can be far smaller.", "The remaining notes are on the crystal's structure and ground state.", "r²SCAN+rVV10 can choose the wrong magnetic order, or give one to a crystal that really has none."], "caution": "Some of these results are doubtful; see the notes after them.", "values": {"sites": {"C1": {"Vzz_1e21_V_per_m2": 2.74, "asymmetry": 0.29}, "C2": {"Vzz_1e21_V_per_m2": 2.63, "asymmetry": 0.26}, "C3": {"Vzz_1e21_V_per_m2": 0.98, "asymmetry": 0.11}, "C4": {"Vzz_1e21_V_per_m2": 2.19, "asymmetry": 0.81}, "C5": {"Vzz_1e21_V_per_m2": 3.16, "asymmetry": 0.11}, "C6": {"Vzz_1e21_V_per_m2": 3.19, "asymmetry": 0.16}, "C7": {"Vzz_1e21_V_per_m2": 2.71, "asymmetry": 0.08}, "C8": {"Vzz_1e21_V_per_m2": -2.24, "asymmetry": 0.08}, "C9": {"Vzz_1e21_V_per_m2": -2.38, "asymmetry": 0.77}, "C10": {"Vzz_1e21_V_per_m2": 1.02, "asymmetry": 0.17}, "C11": {"Vzz_1e21_V_per_m2": 0.89, "asymmetry": 0.21}, "C12": {"Vzz_1e21_V_per_m2": 3.1, "asymmetry": 0.31}, "C13": {"Vzz_1e21_V_per_m2": 0.94, "asymmetry": 0.31}, "C14": {"Vzz_1e21_V_per_m2": -2.23, "asymmetry": 0.15}, "C15": {"Vzz_1e21_V_per_m2": 2.49, "asymmetry": 0.15}, "C16": {"Vzz_1e21_V_per_m2": -1.79, "asymmetry": 0.72}, "H1": {"Vzz_1e21_V_per_m2": 2.89, "asymmetry": 0.06, "isotope": "2H", "quadrupole_coupling_size_MHz": 0.2, "highest_NQR_line_MHz": 0.153}, "H2": {"Vzz_1e21_V_per_m2": 2.91, "asymmetry": 0.07, "isotope": "2H", "quadrupole_coupling_size_MHz": 0.201, "highest_NQR_line_MHz": 0.154}, "H3": {"Vzz_1e21_V_per_m2": 2.8, "asymmetry": 0.03, "isotope": "2H", "quadrupole_coupling_size_MHz": 0.194, "highest_NQR_line_MHz": 0.146}, "H4": {"Vzz_1e21_V_per_m2": 2.79, "asymmetry": 0.03, "isotope": "2H", "quadrupole_coupling_size_MHz": 0.193, "highest_NQR_line_MHz": 0.146}, "H5": {"Vzz_1e21_V_per_m2": 2.77, "asymmetry": 0.03, "isotope": "2H", "quadrupole_coupling_size_MHz": 0.192, "highest_NQR_line_MHz": 0.145}, "H6": {"Vzz_1e21_V_per_m2": 2.78, "asymmetry": 0.04, "isotope": "2H", "quadrupole_coupling_size_MHz": 0.192, "highest_NQR_line_MHz": 0.146}, "H7": {"Vzz_1e21_V_per_m2": 2.78, "asymmetry": 0.03, "isotope": "2H", "quadrupole_coupling_size_MHz": 0.192, "highest_NQR_line_MHz": 0.146}, "H8": {"Vzz_1e21_V_per_m2": 2.89, "asymmetry": 0.03, "isotope": "2H", "quadrupole_coupling_size_MHz": 0.2, "highest_NQR_line_MHz": 0.152}, "H9": {"Vzz_1e21_V_per_m2": 2.86, "asymmetry": 0.03, "isotope": "2H", "quadrupole_coupling_size_MHz": 0.198, "highest_NQR_line_MHz": 0.15}, "H10": {"Vzz_1e21_V_per_m2": 2.79, "asymmetry": 0.03, "isotope": "2H", "quadrupole_coupling_size_MHz": 0.193, "highest_NQR_line_MHz": 0.146}, "H11": {"Vzz_1e21_V_per_m2": 2.83, "asymmetry": 0.05, "isotope": "2H", "quadrupole_coupling_size_MHz": 0.196, "highest_NQR_line_MHz": 0.149}, "H12": {"Vzz_1e21_V_per_m2": 2.79, "asymmetry": 0.02, "isotope": "2H", "quadrupole_coupling_size_MHz": 0.193, "highest_NQR_line_MHz": 0.146}, "H13": {"Vzz_1e21_V_per_m2": 2.81, "asymmetry": 0.04, "isotope": "2H", "quadrupole_coupling_size_MHz": 0.194, "highest_NQR_line_MHz": 0.148}, "H14": {"Vzz_1e21_V_per_m2": 2.75, "asymmetry": 0.04, "isotope": "2H", "quadrupole_coupling_size_MHz": 0.19, "highest_NQR_line_MHz": 0.144}, "H15": {"Vzz_1e21_V_per_m2": 2.82, "asymmetry": 0.04, "isotope": "2H", "quadrupole_coupling_size_MHz": 0.195, "highest_NQR_line_MHz": 0.148}, "H16": {"Vzz_1e21_V_per_m2": 2.79, "asymmetry": 0.04, "isotope": "2H", "quadrupole_coupling_size_MHz": 0.193, "highest_NQR_line_MHz": 0.147}, "H17": {"Vzz_1e21_V_per_m2": 2.81, "asymmetry": 0.02, "isotope": "2H", "quadrupole_coupling_size_MHz": 0.194, "highest_NQR_line_MHz": 0.147}, "O": {"Vzz_1e21_V_per_m2": 19.9, "asymmetry": 0.95, "isotope": "17O", "quadrupole_coupling_size_MHz": 12.3, "highest_NQR_line_MHz": 3.28}, "N1": {"Vzz_1e21_V_per_m2": -8.08, "asymmetry": 0.52, "Vzz_axis": "at 89° to its shortest bond (to O)", "isotope": "14N", "quadrupole_coupling_size_MHz": 3.99, "highest_NQR_line_MHz": 3.51}, "N2": {"Vzz_1e21_V_per_m2": -10.5, "asymmetry": 0.29, "Vzz_axis": "at 59° to its shortest bond (to N)", "isotope": "14N", "quadrupole_coupling_size_MHz": 5.2, "highest_NQR_line_MHz": 4.28}}}, "structure": {"cell": {"a": 5.807, "b": 6.275, "c": 18.365, "alpha": 89.87, "beta": 90.29, "gamma": 80.27}, "sites": [["C", "2i", 0.0093, 0.4594, 0.364], ["C", "2i", 0.01, 0.1743, 0.5917], ["C", "2i", 0.0355, 0.6992, 0.1026], ["C", "2i", 0.0931, 0.6577, 0.3623], ["C", "2i", 0.1732, 0.5679, 0.5914], ["C", "2i", 0.1941, 0.2016, 0.5473], ["C", "2i", 0.2295, 0.2323, 0.8982], ["C", "2i", 0.2667, 0.6916, 0.3124], ["C", "2i", 0.2781, 0.3982, 0.5467], ["C", "2i", 0.3255, 0.2562, 0.9749], ["C", "2i", 0.3035, 0.897, 0.7423], ["C", "2i", 0.3459, 0.351, 0.8428], ["C", "2i", 0.3288, 0.1579, 0.1818], ["C", "2i", 0.4032, 0.7237, 0.2652], ["C", "2i", 0.4355, 0.9855, 0.8043], ["C", "2i", 0.4585, 0.2205, 0.7917], ["H", "2i", 0.0549, 0.9777, 0.4075], ["H", "2i", 0.0894, 0.3297, 0.3289], ["H", "2i", 0.0779, 0.5292, 0.0875], ["H", "2i", 0.107, 0.7193, 0.1567], ["H", "2i", 0.1138, 0.7955, 0.0631], ["H", "2i", 0.1324, 0.9971, 0.7343], ["H", "2i", 0.2345, 0.1684, 0.0137], ["H", "2i", 0.2408, 0.7183, 0.5906], ["H", "2i", 0.2232, 0.1663, 0.231], ["H", "2i", 0.2948, 0.4272, 0.9894], ["H", "2i", 0.2778, 0.0713, 0.5128], ["H", "2i", 0.2322, 0.0948, 0.138], ["H", "2i", 0.2813, 0.7311, 0.7536], ["H", "2i", 0.3362, 0.5242, 0.8474], ["H", "2i", 0.3537, 0.3213, 0.1677], ["H", "2i", 0.4032, 0.8981, 0.6921], ["H", "2i", 0.5125, 0.196, 0.9784], ["O", "2i", 0.2216, 0.8482, 0.9013], ["N", "2i", 0.294, 0.0073, 0.8717], ["N", "2i", 0.4661, 0.4094, 0.5005]], "relaxed_in": "r²SCAN+rVV10", "starting_structure": "a measured one from the Crystallography Open Database"}, "ground_state": {"method": "r²SCAN+rVV10", "program": "dft", "energy_above_hull_meV_per_atom": 281, "magnetic_order": "antiferromagnetic", "kind_of_order_is_decided_in_this_method": false}, "notes_on_the_results": {"notes": ["By Löwdin's projections, N1's p orbital along the axis of Vzz holds 1.43 electrons, and the two across it 1.08 each on average; N2's p orbital along the axis of Vzz holds 1.56 electrons, and the two across it 1.06 each on average. These counts move charge from anions to cations, so they compare only between sites with like neighbours, and to about 0.03 electron. In our tests such counts followed large changes of a gradient, but not always those of about 10%.", "Where the asymmetry is near 1, Vzz's sign and axis say little.", "The remaining notes are on the crystal's structure and ground state.", "Its volume ends 6% smaller than in the measured structure from which it began. The calculation leaves out thermal and zero-point expansion.", "The magnetic order is undecided, since the lowest states are too close to rank with confidence.", "Where a spin is spread over several atoms, as here, the gap in r²SCAN+rVV10 was typically about half of HSE06's in our tests."]}, "run_times": {"this_property": ["r²SCAN+rVV10 single point with electric field gradients (72 atoms, 60 k-points, spin-polarised): 2.5 min on 16 vCPUs (AMD EPYC).", "r²SCAN+rVV10 single point (72 atoms, 60 k-points, spin-polarised): 3.3 min on 16 vCPUs (AMD EPYC).", "Together these used 92 vCPU-minutes."]}}